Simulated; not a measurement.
{"material": "amorphous W₆₁Si₃₉", "nominal_atomic_percent": {"Si": 39.0, "W": 61.0}, "how_its_cells_were_made": "The learned potential PET-MAD-S 1.6 cooled 6 melts of about 100 atoms (starting temperature 2800 to 3200 K) at 30 to 35 K/ps, with its pressure corrected to DFT's, to 45% of their starting temperature, and then to 300 K in a few ps. VASP, in r²SCAN at one k-point, without spin, then relaxed each glass's atoms and volume at 0 K. So fast a quench leaves more disorder than a real glass has, and the composition may really crystallise or unmix.", "cell": "Number 3 of 6. One cell's values scatter about the glass's.", "atoms_in_the_cell": {"Si": 39, "W": 61}, "structure": {"method": "A learned potential's quench, relaxed in r²SCAN by VASP.", "cubic_cell_side_angstrom": 11.41, "positions_angstrom": {"Si": [[6.57, 5.62, 5.23], [8.05, 10.8, 4.19], [10.17, 9.0, 0.17], [7.82, 8.61, 5.48], [0.13, 5.3, 5.96], [8.13, 10.41, 1.5], [2.49, 7.63, 3.28], [5.46, 8.22, 6.9], [2.56, 5.97, 10.21], [8.06, 0.13, 9.36], [9.7, 6.78, 5.37], [7.66, 8.59, 2.81], [1.2, 0.76, 4.63], [1.88, 1.91, 1.57], [2.11, 4.09, 6.68], [3.41, 3.99, 0.02], [9.84, 8.77, 6.58], [4.72, 4.04, 4.93], [10.3, 1.64, 6.45], [8.61, 4.97, 7.92], [10.99, 5.64, 0.98], [9.2, 7.24, 9.91], [3.33, 1.15, 8.8], [7.12, 4.09, 9.63], [5.46, 8.73, 11.0], [3.88, 9.7, 4.43], [1.74, 10.81, 8.3], [10.48, 2.46, 10.24], [9.36, 3.05, 3.5], [10.84, 10.61, 2.15], [4.72, 8.24, 2.09], [5.45, 1.52, 2.11], [6.26, 1.18, 7.17], [2.27, 8.36, 9.35], [1.11, 3.84, 2.63], [4.24, 10.49, 1.13], [0.62, 8.53, 7.72], [6.44, 6.19, 7.98], [6.81, 5.62, 1.58]], "W": [[9.09, 4.37, 5.61], [8.58, 2.4, 8.16], [2.71, 2.59, 4.7], [0.09, 3.07, 4.78], [0.32, 7.07, 10.45], [8.13, 6.3, 3.54], [4.79, 5.92, 3.22], [6.77, 3.7, 3.44], [6.32, 11.32, 11.34], [9.81, 0.09, 11.36], [7.97, 1.82, 5.32], [1.91, 6.33, 7.73], [2.45, 3.5, 9.13], [10.06, 9.46, 8.99], [0.09, 10.55, 6.3], [0.77, 4.04, 11.02], [7.88, 9.2, 10.72], [0.78, 7.65, 5.34], [7.89, 1.34, 2.26], [10.0, 8.92, 3.97], [5.43, 1.57, 4.7], [10.95, 5.87, 3.41], [10.18, 0.58, 4.16], [2.29, 5.37, 4.48], [4.64, 6.14, 0.42], [1.37, 1.69, 7.17], [10.76, 1.97, 1.57], [9.0, 7.03, 1.13], [4.74, 4.8, 9.25], [10.39, 6.62, 7.77], [7.62, 8.36, 8.12], [8.9, 4.13, 1.36], [6.89, 6.49, 10.57], [5.93, 10.49, 2.93], [3.35, 0.41, 3.16], [1.36, 9.82, 3.95], [0.4, 8.14, 1.77], [5.91, 10.35, 8.53], [4.15, 2.73, 7.09], [1.28, 1.21, 10.43], [3.86, 1.53, 0.11], [1.81, 10.85, 1.22], [3.69, 10.5, 10.02], [8.17, 2.23, 10.98], [6.02, 3.44, 0.51], [2.09, 5.8, 1.44], [3.26, 0.12, 6.13], [0.75, 9.94, 10.49], [8.6, 11.08, 6.92], [3.07, 9.02, 6.97], [5.7, 8.0, 4.42], [4.49, 7.52, 9.1], [9.64, 4.83, 10.17], [4.31, 6.03, 6.41], [11.16, 3.71, 7.93], [6.07, 10.47, 5.83], [6.54, 3.86, 6.97], [3.8, 3.47, 2.52], [5.63, 1.87, 9.49], [2.89, 8.36, 0.38], [10.76, 0.55, 8.68]]}}, "density": {"method": "The volume that VASP's r²SCAN gave after the learned potential's quench.", "known_error": "Against 31 measured amorphous metals it was 3% high on average, and its root-mean-square error in a change was 9%.", "g_per_cm3": 13.8}, "resistivity": {"method": "Calculated by the Kubo–Greenwood formula, in r²SCAN without spin, by our plane-wave PAW DFT code, at 500 eV on a shifted 3×3×3 mesh. The formula's delta function is broadened to a half-width of 0.1 eV at 1/e of its height. The conductivity is averaged over the axes. The structure is VASP's relaxed one, with no thermal motion, so the temperature enters only by the Fermi function. Spin–orbit coupling, localisation beyond the cell, and a real sample's impurities, voids and surfaces are left out.", "known_error": "It narrowly missed our bar on 93 measured amorphous metals with under 40% of Mn, Fe and Co. It was about 10% low on average, and the root-mean-square error of the logarithm was 26% (32% among films), against 53% for one constant. By a split made afterwards, the 71 that are based on transition metals give 21% against 28%, with 83% of clearly different pairs in the right order, where our bar is 85%. All ten that measure over 300 µΩ cm came out at 0.4 to 0.7 of that. Only one of the 93 held nitrogen, and none was a boride or phosphide of an early transition metal.", "cautions": ["Some of these results are doubtful; see the notes after them."], "at_300_k_microohm_cm": 176.0, "at_other_broadenings_microohm_cm": {"0.05 eV": 185.0, "0.2 eV": 168.0, "0.4 eV": 162.0}, "notes_on_the_results": {"cautions": ["In this cell, the program found no broadening at which the conductivity is level at 300 K.", "Among the checked alloys that were calculated at 100 to 200 µΩ cm, one constant did as well as this method (22%), so a small difference from another such alloy may not be real."]}}, "density_of_states": {"method": "Our sums over the same levels, in r²SCAN without spin, by our plane-wave PAW DFT code, each broadened by exp(−x²/s²) with s = 0.15 eV, and counting both spins.", "known_error": "It wasn't checked against measurements. A measured Sommerfeld coefficient is larger than the bare one, by the electrons' coupling to vibrations and spins.", "at_the_fermi_level_per_ev_and_atom": 0.49}, "run_times": ["r²SCAN ground state and Kubo–Greenwood sums in our DFT code (100 atoms): 152 s on 16 vCPUs (AMD EPYC)."]}